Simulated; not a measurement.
{"material": "amorphous Si₃₇B₃₅H₂₈ at 2.081 g/cm³", "nominal_atomic_percent": {"B": 35.0, "H": 28.0, "Si": 37.0}, "how_its_cells_were_made": "Learned potentials (NEPs) cooled 6 melts of about 124 atoms (starting temperature 2100 to 2300 K) at 4.6 to 20 K/ps, at the stated density. Of several coolings of each, the amorphous one of lowest energy was annealed by the learned potential PET-MAD. The amorphous ones were 6 from NEP89. VASP, in r²SCAN+rVV10 without spin, then relaxed each glass's atoms at 0 K. Springs hindered gas molecules from forming while it was hot. The density is an input. So fast a quench leaves far more dangling bonds than a real film has, and the composition may really crystallise or unmix.", "cell": "Number 5 of 6. One cell's values scatter about the glass's.", "atoms_in_the_cell": {"B": 44, "H": 34, "Si": 46}, "structure": {"method": "A learned potential's quench, last relaxed in r²SCAN+rVV10 by our DFT code.", "cubic_cell_side_angstrom": 11.287, "positions_angstrom": {"B": [[6.75, 6.49, 6.56], [0.97, 2.73, 6.08], [1.73, 7.39, 11.27], [9.28, 6.61, 4.44], [8.43, 8.12, 4.88], [5.5, 2.1, 8.49], [1.49, 2.48, 2.21], [0.58, 1.89, 0.82], [2.74, 8.35, 10.26], [4.23, 7.96, 2.72], [1.47, 8.24, 1.58], [0.67, 1.25, 5.38], [9.44, 10.64, 11.08], [3.51, 6.93, 0.03], [6.48, 10.87, 9.58], [0.88, 10.95, 4.87], [2.67, 7.28, 2.85], [4.87, 7.66, 1.05], [1.03, 9.69, 6.16], [7.88, 7.88, 6.54], [5.88, 0.42, 8.1], [8.29, 4.78, 6.47], [6.79, 7.7, 5.19], [7.66, 6.88, 3.91], [3.12, 9.82, 11.01], [6.8, 4.84, 5.85], [2.23, 6.51, 1.32], [9.59, 7.45, 5.95], [4.36, 8.54, 10.94], [1.68, 0.12, 8.65], [0.87, 9.99, 7.98], [9.58, 11.14, 9.4], [11.02, 2.71, 2.05], [2.77, 9.01, 2.69], [6.39, 6.05, 4.81], [1.59, 9.11, 11.25], [5.89, 2.31, 10.16], [2.3, 9.9, 1.32], [6.42, 0.75, 10.85], [3.87, 6.51, 1.9], [8.15, 0.27, 10.36], [9.64, 5.69, 5.84], [8.13, 5.26, 4.71], [5.16, 0.78, 9.61]], "H": [[4.38, 5.44, 2.23], [5.97, 8.53, 5.03], [4.95, 8.05, 3.63], [10.55, 8.08, 6.23], [4.05, 2.66, 5.06], [0.82, 6.25, 6.48], [5.36, 5.87, 4.26], [5.42, 11.08, 7.19], [1.07, 0.68, 9.62], [5.09, 8.99, 6.54], [1.93, 10.98, 1.64], [7.67, 8.76, 7.31], [6.03, 3.92, 5.89], [7.43, 6.97, 2.74], [1.14, 8.6, 5.71], [2.56, 9.62, 3.69], [0.59, 5.77, 3.63], [3.77, 5.12, 5.55], [3.83, 6.05, 10.58], [2.27, 6.87, 3.89], [0.86, 6.82, 10.7], [1.63, 5.48, 1.38], [10.67, 5.12, 5.96], [0.37, 2.41, 11.03], [10.96, 4.02, 4.55], [1.65, 3.58, 5.58], [1.83, 1.62, 2.97], [6.72, 9.34, 3.36], [8.7, 9.22, 4.46], [6.02, 7.36, 1.04], [3.65, 9.88, 5.66], [0.58, 9.58, 10.74], [2.01, 3.56, 2.31], [8.35, 4.39, 3.93]], "Si": [[11.22, 3.08, 7.77], [11.11, 10.35, 3.22], [11.05, 0.85, 8.46], [10.81, 8.31, 2.11], [7.11, 1.91, 7.27], [1.7, 6.2, 7.67], [4.65, 8.47, 7.84], [8.81, 6.45, 7.51], [5.05, 4.04, 10.8], [10.66, 0.33, 1.2], [10.03, 4.47, 1.55], [2.89, 11.13, 5.44], [2.86, 3.57, 10.1], [10.58, 6.22, 3.05], [9.61, 7.19, 9.54], [6.77, 1.28, 5.09], [10.27, 5.15, 10.57], [7.48, 10.06, 2.32], [5.89, 0.12, 1.38], [5.38, 6.27, 7.96], [8.37, 4.1, 9.68], [5.9, 8.99, 9.72], [10.81, 2.63, 4.08], [8.34, 10.77, 5.92], [8.85, 8.93, 0.78], [7.97, 11.11, 8.19], [4.41, 1.38, 4.39], [7.85, 2.22, 10.97], [7.96, 3.34, 1.81], [6.54, 5.57, 9.9], [5.65, 3.75, 1.67], [4.45, 1.81, 2.1], [8.48, 2.18, 3.78], [2.35, 8.38, 8.29], [10.74, 11.01, 6.38], [10.56, 9.4, 9.24], [3.24, 0.22, 10.04], [3.74, 2.95, 7.97], [4.35, 9.65, 1.41], [2.67, 1.84, 0.42], [7.58, 7.59, 10.55], [3.63, 5.05, 7.03], [8.9, 3.32, 7.6], [2.31, 1.29, 7.15], [0.89, 4.65, 9.28], [9.11, 0.13, 3.12]]}}, "density": {"method": "It's an input.", "g_per_cm3": 2.08}, "pressure": {"method": "The static pressure at that density, in r²SCAN+rVV10 by our DFT code.", "known_error": "It was within 1.5 GPa of VASP's in 19 films. It depends on the quench, and isn't a prediction of a deposited film's stress.", "gpa": 2.7}, "thermal_conductivity": {"method": "Calculated by the harmonic theory of Allen and Feldman, in r²SCAN+rVV10 without spin, by our plane-wave PAW DFT code. That relaxed the cell's atoms again at its volume, to 0.003 eV/Å, and found its force constants by perturbation theory, at 500 eV and the k-point (¼, ¼, ¼). They were interpolated to 4×4×4 wavevectors, with the long-ranged forces of the Born charges. A mode's diffusivity sums its couplings to the others by the heat flux, and we gave that sum's delta function a Gaussian's standard deviation of 1.5 meV, which is four spacings of the lower half of the modes. The modes have Bose–Einstein statistics, and the structure is frozen at every temperature. Anharmonicity, the long free paths of sound waves, any electrons' heat and a film's interfaces are left out.", "known_error": "It failed its check, and can read far too low. For 17 films of silicon nitride, silicon and carbon at room temperature, it gave a median 0.7 of the measured value, and 0.4 to 1.0 for eight in ten. It told them apart no better than one constant does. Hydrogenated silicon came out at a third of the measured value, and a bulk diamond-like carbon at under a tenth. Three carbon films read 0.8 to 1.5 at room temperature, and 0.4 to 0.9 at 100 K.", "cautions": ["Some of these results are doubtful; see the notes after them."], "at_300_k_w_per_m_k": 0.552, "along_x_y_and_z_at_300_k_w_per_m_k": [0.65, 0.526, 0.48], "by_temperature_w_per_m_k": {"100 K": 0.324, "150 K": 0.423, "200 K": 0.485, "250 K": 0.525, "300 K": 0.552, "400 K": 0.585, "500 K": 0.602, "600 K": 0.613}, "notes_on_the_results": {"cautions": ["In this cell, halving or doubling the Gaussian changes the value at 100 K by 11%."]}}, "dielectric_response": {"method": "Perturbation theory in r²SCAN+rVV10 by our DFT code, on a shifted 2×2×2 mesh, with the ions' part from the harmonic modes at Γ. One soft mode can dominate that part in a cell.", "known_error": "These weren't checked against measurements, and defect levels in a quenched cell's gap can inflate them. In 16 cells the electronic constant was a median 7% above that of a method in VASP, and the static one 11%.", "electronic_dielectric_constant": 13.7, "static_dielectric_constant": 18.7, "mean_born_charges_e": {"B": -0.33, "H": -0.43, "Si": 0.63}}, "run_times": ["r²SCAN+rVV10 relaxation, perturbation theory with a field and Allen–Feldman sums in our DFT code (124 atoms): 747 s on 16 vCPUs (AMD EPYC)."]}